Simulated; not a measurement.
{"formula": "Ba2AgZn4In3", "space_group": "P-4m2", "property": "Bader charges", "method": {"name": "r²SCAN, with Bader's analysis of the density", "program": "our DFT code", "known_error": "In our tests on over 100 crystals, our DFT code's and VASP's mean charges of an element differed by 0.01 e in the median, and by about 0.3 e at most, in perchlorates, where our DFT code's match a calculation with all the electrons."}, "notes": ["Sites are numbered by element in the order of the structure's list, and are given only where an element's atoms differ by 0.05 e or more.", "A Bader charge is not an oxidation state: in a salt it's usually smaller, and in an alloy it also counts how the atoms share the space.", "Our own script averages the atoms' charges, and gives any maximum of the density on a bond between two like atoms of a non-metal or metalloid to those atoms.", "Electrons between the atoms, as in an electride, count as an atom's unless the density has a maximum there."], "structure": {"cell": {"a": 4.772, "c": 10.982}, "sites": [["Ba", "2g", 0, 0.5, 0.2523], ["Ag", "1a", 0, 0, 0], ["Zn", "1c", 0.5, 0.5, 0.5], ["Zn", "1d", 0, 0, 0.5], ["Zn", "2g", 0, 0.5, 0.8788], ["In", "1b", 0.5, 0.5, 0], ["In", "2g", 0, 0.5, 0.6285]], "relaxed_in": "r²SCAN", "starting_structure": "a calculated one from the Alexandria database"}, "values": {"mean_charges_e": {"Ba": 1.24, "Ag": -0.44, "Zn": -0.25, "In": -0.35}, "charges_of_unlike_sites_e": {"In1": -0.23, "In2": -0.4}, "mean_basin_volumes_Å3": {"Ba": 27.9, "Ag": 25.1, "Zn": 21.2, "In": 28.2}}, "ground_state": {"method": "r²SCAN", "program": "our DFT code", "energy_above_hull_meV_per_atom": 69, "magnetic_order": "none"}, "run_times": {"this_property": ["Our DFT code, r²SCAN single point with Bader charges (10 atoms, 384 k-points): 44 s on 4 vCPUs (Intel Xeon)."]}}